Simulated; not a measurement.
{"formula": "Sc5Tc2O12", "space_group": "C2/m", "property": "magnetic ground state among collinear orders", "method": {"name": "r²SCAN", "program": "dft", "known_error": "On insulators without a U in our tests, it told rightly whether a magnet has a net moment or is an antiferromagnet in 124 of 135, missed measured ordered moments by 0.4 μB on average, and gave an order to 9 of 22 that really have none. Its competing phases and elements may have used any of our builds. Put on one zero, their energies agreed within 0.13 meV per atom in nine of ten, but about one magnetic run in fifty ended in another state."}, "notes": ["The moments are spins alone, and a site's is that within a sphere whose radius is about 0.4 of its atom's shortest bond. That holds only a third to three quarters of a 4d or 5d ion's spin.", "A label such as O4 counts that element's sites, in the structure's order."], "caution": "Some of these results are doubtful; see the notes after them.", "structure": {"cell": {"a": 11.587, "b": 5.452, "c": 7.094, "beta": 107.68}, "sites": [["Sc", "2a", 0, 0, 0], ["Sc", "4i", 0.2983, 0, 0.1395], ["Sc", "4i", 0.3153, 0, 0.6946], ["Tc", "4h", 0, 0.22, 0.5], ["O", "4i", 0.0132, 0, 0.2934], ["O", "4i", 0.4966, 0, 0.6885], ["O", "8j", 0.1503, 0.2522, 0.0631], ["O", "8j", 0.173, 0.254, 0.6033]], "relaxed_in": "r²SCAN", "starting_structure": "a calculated one from the Alexandria database"}, "values": {"magnetic_order": "ferrimagnetic", "kind_of_order_is_decided_in_this_method": false, "net_moment_μB_per_formula_unit": 1.0, "magnetisation_T": 0.055, "site_moments_μB": {"Tc": [1.0, -0.44], "O4": [0.11, -0.03]}, "list_of_orders": [{"order": "spins opposed in all of the Tc–Tc pairs at 2.33 Å, none at 3.09 Å, half at 5.81 Å and all at 7.12 Å", "energy_meV_per_magnetic_atom": -56}, {"order": "spins opposed in all of the Tc–Tc pairs at 2.33 Å, none at 3.09 Å, half at 5.81 Å and none at 7.12 Å", "energy_meV_per_magnetic_atom": -56}, {"order": "parallel spins (0.2 to 0.8 μB on Tc)", "energy_meV_per_magnetic_atom": -51}, {"order": "spins opposed in all of the Tc–Tc pairs at 2.33 Å, all at 3.09 Å, none at 5.81 Å and all at 7.12 Å", "energy_meV_per_magnetic_atom": -44}, {"order": "parallel spins (0.3 μB on Tc)", "energy_meV_per_magnetic_atom": 0}]}, "ground_state": {"method": "r²SCAN", "program": "dft", "energy_above_hull_meV_per_atom": 24}, "notes_on_the_results": {"notes": ["By their coarse meshes of k-points, the list's energies can be several meV off.", "The magnetic order is undecided, since the runs disagree on how the lowest states rank. One of them has opposed spins and no net moment, and the values are for another.", "This is the lowest state found from 17 collinear starts. The list's distances and energies, per magnetic atom, are from rougher runs with fewer k-points, on the structure relaxed from parallel spins. The order that ends lowest has all at 2.33 Å, all at 3.09 Å, all at 5.81 Å and all at 7.12 Å opposed. With the two compared states relaxed and with the full k-points, this state lies 134 meV per magnetic atom below the state that is the list's zero. The list leaves out further states, from −40 up. The atoms that count as magnetic here are half of the Tc.", "In its magnetic order, a distortion shifts atoms by up to 0.06 Å, which is averaged out in the structure that is given. Before that averaging, half of Tc has 6 O (2 at 1.95, 2 at 1.96 and 2 at 2.04 Å) and half has 6 O (2 at 1.89, 2 at 1.92 and 2 at 2.04 Å).", "Without a U, the gap in r²SCAN of a compound with moments on an open d shell can be several times too narrow."]}}